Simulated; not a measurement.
{"formula": "Ba2MgAl", "space_group": "Imm2", "property": "magnetic moments under pressure", "method": {"name": "r²SCAN, from cells of slightly less and more volume with the shape and atoms relaxed, at 0 K", "program": "dft", "known_error": "In our tests of r²SCAN on three strongly magnetic metals, the net moment's fall with pressure was within 12% of the measured one in two of them, but three times too small in YFe₂, and in 29 crystals whose d ln m/d ln V was 1 or more, another meta-GGA found no magnetic order in half, and typically differed by a factor of two in the rest."}, "caution": "The crystal's structure or ground state is in some doubt; see the notes after the results.", "values": {"log_moment_slope_with_log_volume": 2.81, "hydrostatic_bulk_modulus_GPa": 19.8}, "structure": {"cell": {"a": 4.102, "b": 5.966, "c": 12.181}, "sites": [["Ba", "2a", 0, 0, 0], ["Ba", "2b", 0, 0.5, 0.1885], ["Mg", "2a", 0, 0, 0.4061], ["Al", "2b", 0, 0.5, 0.7431]], "relaxed_in": "r²SCAN", "starting_structure": "a calculated one from the Alexandria database"}, "ground_state": {"method": "r²SCAN", "program": "dft", "energy_above_hull_meV_per_atom": 77, "magnetic_order": "ferrimagnetic", "kind_of_order_is_decided_in_this_method": false}, "notes_on_the_results": {"notes": ["With 2% less and more volume (steps of 0.02 in ln V), and the shape and atoms relaxed, in the same magnetic order, the pressure changes by +0.41 and −0.38 GPa, which is a bulk modulus of 19.8 GPa. Each 1% of volume changes a by 0.34%, b by 0.26% and c by 0.40%.", "The integral of the spin density's size, which is 0.15 μB per atom, changes by −6.04% when squeezed and by +5.21% when stretched, so d ln m/d ln V is 2.81. The net moment changes by −0.006 and +0.004 μB per formula unit.", "The remaining notes are on the crystal's structure and ground state.", "Another structure of this formula, one from Alexandria in space group Cmcm, lies 75 meV per atom below the crystal.", "The magnetic order is undecided, since the lowest states are too close to rank with confidence. DFT often gives a metal weak moments that the real one lacks, so this one's may not be real."]}, "run_times": {"this_property": ["r²SCAN relaxation in a fixed cell, 8 runs (4 atoms, 1,536 k-points, spin-polarised): from 34 s (3 steps) to 1.9 min (4 steps) on 16 vCPUs, summing to 8.2 min."]}}